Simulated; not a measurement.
{"formula": "Ra(NH3)2(BH4)2", "space_group": "Pnc2", "property": "relaxed structure and formation energy", "method": {"name": "r²SCAN+rVV10", "program": "dft", "known_error": "On layered crystals in our tests, it missed measured formation enthalpies by 0.08 eV per atom and volumes by 1.9% on average."}, "notes": ["The values with spin–orbit coupling rest on a further run, with no atom moved. All the others leave it out.", "The hull is built from a list of measured and predicted phases of these elements, in the same method. Most of those were relaxed by a learned potential and then loosely by DFT, which in a few left the potential's cell as it was.", "The formation energy leaves out zero-point energy, which matters with so much hydrogen, and in our tests those of compounds rich in N–H bonds lay 0.06 to 0.19 eV per atom below their measured enthalpies.", "A label such as H1 counts that element's sites, in the structure's order.", "The formation energy is relative to bcc Ra, α-rhombohedral B, N₂ molecules and H₂ molecules.", "Our list of phases has no other structure of this formula, so none was compared.", "Nearly all the compounds of Ra from which the hull is built are copies of like elements' compounds, so a missing competing phase is likelier than usual.", "Radium has no stable isotope, so this crystal is radioactive.", "The gap in r²SCAN+rVV10 is typically 20 to 30% too narrow, by our tests."], "values": {"formation_energy_eV_per_atom": -0.424, "energy_above_hull_meV_per_atom": 5, "cohesive_energy_eV_per_atom": 3.4, "band_gap_eV": 5.76, "gap_is_direct": true, "least_direct_gap_eV": 5.76, "density_g_per_cm3": 2.53, "volume_Å3_per_atom": 10.03, "magnetic_order": "none", "formation_energy_with_spin_orbit_eV_per_atom": -0.424, "band_gap_with_spin_orbit_eV": 5.72, "least_direct_gap_with_spin_orbit_eV": 5.72, "dimensions_of_bonding": 2, "is_polar": true, "nearest_neighbours_Å": {"N–H": 1.02, "B–H": 1.22, "Ra–H": 2.84}, "neighbours": {"Ra": "12 H at 2.84 to 3.14 Å and 2 N at 2.97 Å (N–Ra–N 179°)", "B": "4 H (2 at 1.22 and 2 at 1.23 Å)", "N": "3 H at 1.02 Å and 1 Ra at 2.97 Å", "H1 and H2": "1 B at 1.23 Å and 2 Ra at 2.86 to 3.14 Å", "H3, H6 and H7": "1 N at 1.02 Å", "H4 and H5": "1 B at 1.22 Å and 1 Ra at 2.84 to 2.85 Å"}, "shortest_distances_of_other_pairs_Å": {"Ra–B": 3.11}, "lowest_mixture_of_other_formulas": [{"formula": "Ra(NH3)(BH4)2", "space_group": "Pnma", "share_of_atoms": 0.789, "formation_energy_eV_per_atom": -0.446, "structure_is_by_analogy": true}, {"formula": "NH3", "space_group": "P2_13", "share_of_atoms": 0.21, "formation_energy_eV_per_atom": -0.365, "structure_is_from": "the Materials Project"}], "energy_above_that_mixture_meV_per_atom": 5}, "structure": {"cell": {"a": 6.734, "b": 6.73, "c": 8.409}, "sites": [["Ra", "2a", 0, 0, 0.0093], ["B", "4c", 0.2342, 0.2452, 0.2638], ["N", "4c", 0.3162, 0.6933, 0.0126], ["H", "4c", 0.1265, 0.1439, 0.3492], ["H", "4c", 0.1264, 0.1528, 0.6781], ["H", "4c", 0.2683, 0.56, 0.055], ["H", "4c", 0.3391, 0.1459, 0.8435], ["H", "4c", 0.336, 0.1345, 0.1825], ["H", "4c", 0.3732, 0.6639, 0.9031], ["H", "4c", 0.436, 0.7689, 0.5801]], "relaxed_in": "r²SCAN+rVV10", "before_relaxation": {"source": "a guess, made by putting other elements into another crystal's structure, with its cell estimated from like compounds, by learned potentials and a fit to DFT's volumes", "space_group": "Pnc2", "cell": {"a": 6.799, "b": 6.832, "c": 8.821}, "sites": [["Ra", "2a", 0, 0, 0], ["B", "4c", 0.24, 0.2394, 0.2537], ["N", "4c", 0.3219, 0.7196, 0.0143], ["H", "4c", 0.0972, 0.168, 0.3179], ["H", "4c", 0.1839, 0.1649, 0.6449], ["H", "4c", 0.2841, 0.588, 0.0597], ["H", "4c", 0.3316, 0.1533, 0.8381], ["H", "4c", 0.347, 0.1055, 0.2146], ["H", "4c", 0.3835, 0.6922, 0.9114], ["H", "4c", 0.4312, 0.7243, 0.5801]]}}, "notes_on_the_results": {"notes": ["DFT reaches this structure both by itself and after a learned potential has taken the relaxation's first steps. No distortion of lower symmetry was looked for, except any that an order of spins or orbitals brings, so the crystal may be unstable against one.", "The strongest bonds, judged by their lengths, form layers, and the shortest contact between those is H–H at 1.98 Å. Between atoms other than H it is N–N at 3.59 Å.", "No moments survive from a start with parallel spins.", "The band gap is direct, at Γ."]}, "run_times": {"relaxation_and_ground_state": ["The learned potential PET-MAD, first guess at the structure, which DFT may not use (38 atoms): 22 s on 4 vCPUs (AMD EPYC).", "r²SCAN+rVV10 single point, 2 runs (38 atoms, 24 k-points, spin-polarised): 27 to 31 s each on 16 vCPUs.", "r²SCAN+rVV10 single point (38 atoms, 3×3×3 k-mesh): 29 s on 4 vCPUs (Intel Xeon).", "r²SCAN+rVV10 relaxation, 4 runs (38 atoms): from 35 s (3×3×3 k-mesh, 5 steps) to 7.9 min (24 k-points, 21 steps) on 16 vCPUs, summing to 11 min.", "r²SCAN+rVV10 single point with band energies, 2 runs (38 atoms, 36 k-points): 11 s (bands at 5 k-points) and 16 s (bands at 66 k-points) on 16 vCPUs (AMD EPYC).", "r²SCAN+rVV10+SOC single point with band energies (38 atoms, 3×3×3 k-mesh, bands at 12 k-points): 46 s on 16 vCPUs (AMD EPYC).", "Together these used 3.5 vCPU-hours."]}}